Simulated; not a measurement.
{"property": "binding energies and charge levels of a defect pair", "host": "wurtzite GaN", "formula": "GaN", "space_group": "P6_3mc", "defect": "Ca on a site of Ga next to Li on a site of Ga", "symbol": "Ca_Ga–Li_Ga", "method": "The defects' values and the gaps are calculated by DFT, and not measured. The main ones are the hybrid HSE06's, with r²SCAN's beside them where those were obtained. The program is the DFT code, a plane-wave PAW code, at 420 eV, with one mean-value k-point in each supercell. In every functional the cell is held at r²SCAN's lattice, and the host's sites and the distances between them are r²SCAN's. At each charge r²SCAN relaxed many starts in the small cell (sites, bonds made or broken, spins and random moves), and the best of those in the main cell. HSE06 then relaxed the best few at the charges that might be stable, with further starts where a carrier might settle on one atom. Charged cells have Kumagai and Oba's correction (Phys. Rev. B 89, 195205), by our own code, with the static permittivity. Band edges are the perfect crystal's in the same functional, a hybrid's from a coarse mesh plus r²SCAN's change to a fine one, and they aren't shifted to the measured gap. As a check of the size, r²SCAN's lowest structures were relaxed again in the large cell. There is no spin–orbit coupling, dispersion term or vibrational energy. Each run's spin is collinear and fixed. Open shells with no net spin were tried only on dangling bonds in a covalent crystal, or where some moments had turned over by themselves. Holes on separate anions were mostly tried only with parallel spins, so their net spin is undecided.", "known_error": "Against 60 measured levels of pairs, most of them in Si and none a deep one in an oxide, this method's HSE06 missed by 0.09 eV on average and by at most 0.42, so close levels or spins may be in the wrong order, and 14 of the 60 came out metastable or at or beyond a band's edge. Against 18 measured binding energies HSE06 missed by 0.21 eV on average and by at most 0.74, nearly always binding too strongly. Other functionals' values weren't checked against measurements. Levels in wide-gap oxides and nitrides are probably less sure, since they move with the share of exact exchange. The large cell moved about 95% of r²SCAN's levels and bindings by 0.09 eV or less, though it tends to move a layered host's further. Searching 61 defects again, with three times the random moves, found a lower state in HSE06 for 5 of them, by 0.2 to 0.5 eV, and at 7 of 183 stable charges.", "definitions": "The two parts are nearest neighbours of their kinds of site, and an interstitial lies beside its partner or on an atom beside it. A binding energy is the separate parts' energy less the pair's, so it's positive where they attract. At a fixed charge the parts share it in the cheapest way that their counted states allow, which may leave a hole (h⁺) or an electron (e⁻) to the crystal. At a given Fermi level each has its own stable charge, and electrons come and go at that level. A neutral defect is the lowest of its neutral state and its charged ones with their carriers given to the crystal, at the band's edge or self-trapped. Each charge has the lowest sites, shape and spin that were found for it, so a level may join states on unlike sites. Levels are thermodynamic. Stable charges, structures and unlabelled values are HSE06's. A level at or just beyond an edge is of a localised state, and may lie inside the real gap, above all where HSE06's is too narrow. Another functional's values are for the same charges, from its own valence band, and may lie outside its own gap. They're left out where no such state was obtained in it, or its lowest isn't counted. A state isn't counted if a carrier has over 30% of its weight spread on the far half of the atoms, so shallow, hydrogen-like levels are missing, and such a donor or acceptor shows as charged across the gap. Nor is one in which the host breaks down at an extreme charge, by joining its anions with more holes than the parts bring or by further atoms leaving their sites, though most that have a milder charge's shape do count, as do most pairs with v_O at +2. Such states weren't searched in full. A state's energy is its cell's less the perfect cell's, with its electrons exchanged at the valence band's top and no reservoir for its atoms. Its nearest atoms are in Å from its middle. An atom's moment is the spin in its share of the cell, which can be a neighbour's dangling bond's. A small v is a vacancy.", "notes_with_values_in_HSE06_unless_they_name_another_method": ["Some of these results are doubtful; see the notes after them."], "band_gap_eV": {"HSE06": 3.2, "r2SCAN": 2.35}, "binding_energies": {"at_fixed_charge": [{"reaction": "Ca_Ga(0) + Li_Ga(+1) → Ca_Ga–Li_Ga(+1)", "doubt": "Undecided, since in HSE06 it would move by +0.6 eV with the rearranged states that aren't counted.", "binding_eV": {"HSE06": 1.71}}, {"reaction": "Ca_Ga(0) + Li_Ga(0) → Ca_Ga–Li_Ga(0)", "binding_eV": {"HSE06": 1.66, "r2SCAN": 0.98, "r2SCAN_in_the_large_cell": 1.0}}, {"reaction": "Ca_Ga(-1) + Li_Ga(-1) → Ca_Ga–Li_Ga(-2)", "binding_eV": {"HSE06": 0.06, "r2SCAN": 0.04, "r2SCAN_in_the_large_cell": 0.04}}, {"reaction": "Ca_Ga(-1) + Li_Ga(-2) → Ca_Ga–Li_Ga(-3)", "binding_eV": {"HSE06": -0.94, "r2SCAN": -0.92, "r2SCAN_in_the_large_cell": -0.89}}], "by_fermi_level_in_HSE06": [{"fermi_level": "the valence band's top", "reaction": "Ca_Ga(+1) + Li_Ga(+1) + e⁻ → Ca_Ga–Li_Ga(+1)", "doubt": "Undecided, since in HSE06 it would move by +0.6 eV with the rearranged states that aren't counted.", "binding_eV": {"HSE06": 1.68}}, {"fermi_level": "mid-gap", "reaction": "Ca_Ga(-1) + Li_Ga(-2) → Ca_Ga–Li_Ga(-2) + e⁻", "binding_eV": {"HSE06": -0.37}}, {"fermi_level": "the conduction band's bottom", "reaction": "Ca_Ga(-1) + Li_Ga(-2) → Ca_Ga–Li_Ga(-3)", "binding_eV": {"HSE06": -0.94}}], "between_neutral_defects_in_HSE06": {"binding_eV": {"HSE06": 1.66}, "with_their_carriers_in_the_crystal": []}, "further_apart_in_r2SCAN": {"charge": -3, "about": "Some pairings beyond nearest neighbours, on the nearest pair's kinds of site, each relaxed once at its spin, with no search. A negative energy means that it's bound more strongly.", "pairings": [{"sites_apart_Å": 4.5, "energy_above_the_nearest_pair_eV": {"r2SCAN": -0.37}}, {"sites_apart_Å": 4.5, "energy_above_the_nearest_pair_eV": {"r2SCAN": -0.36}}, {"sites_apart_Å": 4.5, "energy_above_the_nearest_pair_eV": {"r2SCAN": -0.35}}, {"sites_apart_Å": 4.5, "energy_above_the_nearest_pair_eV": {"r2SCAN": -0.34}}]}}, "stable_charges_in_HSE06": [1, 0, -2, -3], "charge_transition_levels": [{"transition": "(+1/0)", "above_valence_band_eV": {"HSE06": 0.1}, "below_conduction_band_in_HSE06_eV": 3.1}, {"transition": "(0/-2)", "above_valence_band_eV": {"HSE06": 1.34, "r2SCAN": 0.69, "r2SCAN_in_the_large_cell": 0.68}, "below_conduction_band_in_HSE06_eV": 1.86}, {"transition": "(-2/-3)", "above_valence_band_eV": {"HSE06": 2.17, "r2SCAN": 1.68, "r2SCAN_in_the_large_cell": 1.65}, "below_conduction_band_in_HSE06_eV": 1.03}], "levels_of_metastable_charges_between": [{"transition": "(0/-1)", "above_valence_band_eV": {"HSE06": 1.67, "r2SCAN": 0.76}, "below_conduction_band_in_HSE06_eV": 1.53}, {"transition": "(-1/-2)", "above_valence_band_eV": {"HSE06": 1.01, "r2SCAN": 0.61}, "below_conduction_band_in_HSE06_eV": 2.19}], "parts_alone": {"Ca_Ga": {"stable_charges_in_HSE06": [1, 0, -1], "charge_transition_levels": [{"transition": "(+1/0)", "above_valence_band_eV": {"HSE06": 0.03}, "below_conduction_band_in_HSE06_eV": 3.17}, {"transition": "(0/-1)", "above_valence_band_eV": {"HSE06": 0.49, "r2SCAN": 0.16, "r2SCAN_in_the_large_cell": 0.16}, "below_conduction_band_in_HSE06_eV": 2.71}]}, "Li_Ga": {"stable_charges_in_HSE06": [1, 0, -1, -2], "charge_transition_levels": [{"transition": "(+1/0)", "above_valence_band_eV": {"HSE06": 0.05, "r2SCAN": -0.15, "r2SCAN_in_the_large_cell": -0.08}, "below_conduction_band_in_HSE06_eV": 3.15}, {"transition": "(0/-1)", "above_valence_band_eV": {"HSE06": 0.59, "r2SCAN": 0.26, "r2SCAN_in_the_large_cell": 0.24}, "below_conduction_band_in_HSE06_eV": 2.61}, {"transition": "(-1/-2)", "above_valence_band_eV": {"HSE06": 1.17, "r2SCAN": 0.72, "r2SCAN_in_the_large_cell": 0.72}, "below_conduction_band_in_HSE06_eV": 2.03}]}}, "states": [{"method": "HSE06", "charge": 2, "stable_for_fermi_levels_eV": null, "net_spin_μB": 3, "structure": "One Li lies on a 4-fold site of Ga, with 4 N at 1.95 to 2.13 Å. One Ca lies 0.37 Å from a 4-fold site of Ga, with 5 N at 2.22 to 2.80 Å. Those two atoms are 3.00 Å apart. Its largest moments, in μB, are 0.85 on N, 0.77 on N, 0.77 on N, 0.75 on N and -0.73 on N. With opposed moments it may be a broken-symmetry stand-in, in which case the true spin state and the gaps to other spins may differ.", "energy_eV": {"HSE06": 5551.249}, "of_which_Kumagai_Oba_correction_eV": 0.486}, {"method": "HSE06", "charge": 1, "stable_for_fermi_levels_eV": [0.0, 0.1], "net_spin_μB": 2, "structure": "One N lies between the sites, with 1 N at 1.36 Å, 1 Li at 1.96 Å and 2 Ga at 2.02 Å. One Ca lies 0.46 Å from a 4-fold site of Ga, with 4 N at 2.21 to 2.47 Å. One Li lies 0.41 Å from a 4-fold site of Ga, with 4 N at 1.88 to 2.08 Å. A 4-fold site of N is empty, 1.02 Å from the N, 4.45 Å from the Ca and 2.00 Å from the Li. Its largest moments, in μB, are 0.75 on N, 0.43 on N and 0.39 on N.", "energy_eV": {"HSE06": 5549.845}, "of_which_Kumagai_Oba_correction_eV": 0.084, "nearest_atoms": ["N 0.74 -0.78 -0.53", "Ca -2.69 0.39 0.24", "Li 0.29 0.80 0.55", "N -0.62 -0.74 -0.51", "N 0.06 2.45 -0.31", "N 0.06 0.52 2.41", "Ga 1.56 -2.37 0.39", "Ga 1.56 -0.41 -2.34", "N -3.09 2.50 -0.29", "N -4.74 -0.45 -0.27", "Ga 3.55 0.70 0.50", "N -3.10 0.50 2.60", "N 0.08 -3.39 -0.29"], "next_state_found": {"method": "HSE06", "higher_by_eV": {"HSE06": 1.11}, "net_spin_μB": 2, "structure": "One Ca lies 0.32 Å from a 4-fold site of Ga, with 5 N at 2.19 to 2.89 Å. One Li lies on a 4-fold site of Ga, with 4 N at 1.94 to 2.15 Å. Those two atoms are 3.03 Å apart. Its largest moments, in μB, are 0.86 on N, 0.77 on N, 0.77 on N and -0.75 on N. With opposed moments it may be a broken-symmetry stand-in, in which case the true spin state and the gaps to other spins may differ."}}, {"method": "HSE06", "charge": 0, "stable_for_fermi_levels_eV": [0.1, 1.34], "net_spin_μB": 1, "structure": "One N lies between the sites, with 1 N at 1.36 Å, 1 Li at 1.97 Å and 2 Ga at 2.01 to 2.02 Å. One Ca lies 0.42 Å from a 4-fold site of Ga, with 4 N at 2.23 to 2.52 Å. One Li lies 0.39 Å from a 4-fold site of Ga, with 4 N at 1.88 to 2.07 Å. A 4-fold site of N is empty, 1.02 Å from the N, 4.50 Å from the Ca and 2.03 Å from the Li. Its largest moments, in μB, are 0.42 on N and 0.39 on N.", "energy_eV": {"HSE06": 5549.944}, "of_which_Kumagai_Oba_correction_eV": 0, "nearest_atoms": ["N 0.76 -0.77 -0.53", "Ca -2.72 0.39 0.23", "Li 0.27 0.79 0.57", "N -0.60 -0.74 -0.52", "N 0.08 2.45 -0.31", "N 0.08 0.52 2.43", "Ga 1.58 -2.37 0.39", "Ga 1.58 -0.41 -2.34", "N -3.07 2.52 -0.32", "N -3.07 0.49 2.46", "N -4.76 -0.47 -0.31", "Ga 3.56 0.70 0.50", "N 0.10 -3.39 -0.29"], "next_state_found": {"method": "HSE06", "higher_by_eV": {"HSE06": 1.16}, "net_spin_μB": 3, "structure": "One Ca lies on a 4-fold site of Ga, with 4 N at 2.21 to 2.29 Å. One Li lies on a 4-fold site of Ga, with 4 N at 1.93 to 2.15 Å. Those two atoms are 3.05 Å apart. Its largest moments, in μB, are 0.87 on N, 0.77 on N and 0.76 on N."}}, {"method": "HSE06", "charge": -1, "stable_for_fermi_levels_eV": null, "net_spin_μB": 2, "structure": "One Li lies on a 4-fold site of Ga, with 4 N at 1.93 to 2.31 Å. One Ca lies on a 4-fold site of Ga, with 5 N at 2.21 to 2.96 Å. Those two atoms are 2.99 Å apart. Its largest moments, in μB, are 0.83 on N and 0.78 on N.", "energy_eV": {"HSE06": 5551.615}, "of_which_Kumagai_Oba_correction_eV": 0.232}, {"method": "HSE06", "charge": -2, "stable_for_fermi_levels_eV": [1.34, 2.17], "net_spin_μB": 1, "structure": "One Li lies on a 4-fold site of Ga, with 4 N at 1.99 to 2.07 Å. One Ca lies on a 4-fold site of Ga, with 5 N at 2.19 to 2.93 Å. Those two atoms are 3.04 Å apart. Its largest moments, in μB, are 0.82 on N.", "energy_eV": {"HSE06": 5552.623}, "of_which_Kumagai_Oba_correction_eV": 0.78, "nearest_atoms": ["Li 0.76 -0.44 -1.24", "Ca -0.76 0.44 1.24", "N 0.75 -2.36 -1.77", "N 2.42 0.54 -1.77", "N -0.94 0.55 -1.68", "N 1.10 -0.63 0.79", "N -2.68 -0.56 0.77", "N -0.85 2.60 0.77", "N -0.84 0.48 3.55"], "next_state_found": {"method": "HSE06", "higher_by_eV": {"HSE06": 0.03}, "net_spin_μB": 1, "structure": "One Ca lies on a 4-fold site of Ga, with 4 N at 2.20 to 2.26 Å. One Li lies on a 4-fold site of Ga, with 4 N at 2.00 to 2.02 Å. Those two atoms are 3.11 Å apart. Its largest moments, in μB, are 0.80 on N."}}, {"method": "HSE06", "charge": -3, "stable_for_fermi_levels_eV": [2.17, 3.2], "net_spin_μB": 0, "structure": "One Li lies on a 4-fold site of Ga, with 4 N at 1.96 to 2.11 Å. One Ca lies on a 4-fold site of Ga, with 4 N at 2.15 to 2.30 Å. Those two atoms are 3.07 Å apart.", "energy_eV": {"HSE06": 5554.794}, "of_which_Kumagai_Oba_correction_eV": 1.7, "nearest_atoms": ["Li -0.81 0.47 -1.22", "Ca 0.81 -0.47 1.22", "N -1.01 0.58 0.73", "N -2.44 -0.54 -1.87", "N -0.74 2.38 -1.87", "N 0.95 -0.54 -1.78", "N 2.70 0.58 0.67", "N 0.84 -2.63 0.66", "N 0.84 -0.49 3.52"], "next_state_found": {"method": "HSE06", "higher_by_eV": {"HSE06": 0.04}, "net_spin_μB": 0, "structure": "One Ca lies on a 4-fold site of Ga, with 4 N at 2.15 to 2.26 Å. One Li lies on a 4-fold site of Ga, with 4 N at 1.94 to 2.07 Å. Those two atoms are 3.15 Å apart."}}], "search": {"charges_tried": [-5, -4, -3, -2, -1, 0, 1, 2, 3], "r2SCAN_relaxations_in_the_small_cell": 446, "r2SCAN_relaxations_in_the_main_cell": 50, "HSE06_relaxations": 40}, "host_crystal": {"lattice": "relaxed in r²SCAN", "primitive_cell_Å": ["3.1830 0.0000 0.0000", "-1.5915 2.7566 0.0000", "0.0000 0.0000 5.1833"], "atoms_Å": ["Ga 0.0000 1.8377 0.0001", "Ga 1.5915 0.9189 2.5917", "N 0.0000 1.8377 1.9530", "N 1.5915 0.9189 4.5447"], "static_permittivity_in_r2SCAN_xx_yy_zz": [9.6, 9.6, 10.6], "supercells": {"small": {"atoms": 72, "nearest_image_Å": 9.9}, "main": {"atoms": 156, "nearest_image_Å": 12.6, "matrix": [[3, -1, 1], [-2, -3, 2], [1, -2, -2]], "k_point": [0.23, 0.27, 0.25]}, "large": {"atoms": 312, "nearest_image_Å": 16.4}}}, "notes_on_the_results": {"notes_with_values_in_HSE06_unless_they_name_another_method": ["Ca_Ga–Li_Ga(+1) has more of the host's atoms off their sites than at -3, so its further carriers may be held by the rearranged host as much as by the defect.", "Ca_Ga–Li_Ga(0) has more of the host's atoms off their sites than at -3, so its further carriers may be held by the rearranged host as much as by the defect.", "Ca_Ga–Li_Ga(+1) has a state in which atoms of the host have joined or left their sites to take the further holes, which isn't counted. It would lie under the less positive charges for a Fermi level below 0.71 eV. The state that is given lies 0.61 eV above it.", "Ca_Ga–Li_Ga(+2) has a state in which atoms of the host have joined or left their sites to take the further holes, which isn't counted. It would lie under the less positive charges for a Fermi level below 0.44 eV.", "Ca_Ga–Li_Ga(+3) has a state in which atoms of the host have joined or left their sites to take the further holes, which isn't counted. It would lie under the less positive charges for a Fermi level below 0.44 eV.", "Li_Ga(+1) has another spin within 0.1 eV, so its spin is undecided.", "Li_Ga(+3) has a state in which atoms of the host have joined or left their sites to take the further holes, which isn't counted. It would lie under the less positive charges for a Fermi level below 0.22 eV.", "Li_Ga(+4) has a state in which atoms of the host have joined or left their sites to take the further holes, which isn't counted. It would lie under the less positive charges for a Fermi level below 0.18 eV."]}, "run_times": ["search of many r²SCAN relaxations, four at a time, in the small cell, 13 runs (72 atoms): 462 to 1,640 s each on 16 vCPUs (AMD EPYC).", "r²SCAN relaxation, in the main cell, 55 runs: 49 to 479 s each on 8 vCPUs (AMD EPYC, Intel Xeon).", "HSE06 band edges, in the primitive cell (4 atoms): 11 s on 32 vCPUs (AMD EPYC).", "r²SCAN band edges, in the primitive cell, 2 runs (4 atoms): 6 to 9 s each on 32 vCPUs (AMD EPYC).", "HSE06 relaxation, in the main cell, 41 runs: 6 to 29 s each on one H100.", "r²SCAN relaxation, in the large cell: 58 s on 32 vCPUs (AMD EPYC).", "r²SCAN relaxation, in the large cell, 4 runs: 6 to 11 s each on one H100."]}